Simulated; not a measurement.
{"formula": "La6Ge2C", "space_group": "P2_1/c", "property": "magnetic ground state among collinear orders", "method": {"name": "r²SCAN", "program": "dft", "known_error": "On metals with no moment on V to Ni or in an f shell in our tests, it told rightly whether a magnet has a net moment or is an antiferromagnet in 4 of 7, gave moments to 7 of 18 that have no magnetic order, and made weak magnets' moments several times too large. Its competing phases and elements may have used any of our builds. Put on one zero, their energies agreed within 0.13 meV per atom in nine of ten, but about one magnetic run in fifty ended in another state."}, "notes": ["The moments are spins alone, and a site's is that within a sphere whose radius is about 0.4 of its atom's shortest bond.", "A label such as La1 counts that element's sites, in the structure's order.", "The polarisation is averaged over about 0.1 eV.", "r²SCAN can give a metal moments that are too large, or that the real one lacks, and can choose the wrong order."], "caution": "Some of these results are doubtful; see the notes after them.", "values": {"magnetic_order": "ferromagnetic", "kind_of_order_is_decided_in_this_method": false, "net_moment_μB_per_formula_unit": 3.78, "magnetisation_T": 0.16, "site_moments_μB": {"La1": 0.14, "La2": 0.18, "La3": 0.13, "C": -0.06}, "spin_polarisation_at_fermi_level_percent": 23, "list_of_orders": [{"order": "parallel spins", "energy_meV_per_magnetic_atom": 0}, {"order": "no moments", "energy_meV_per_magnetic_atom": 48}]}, "structure": {"cell": {"a": 6.715, "b": 8.01, "c": 12.054, "beta": 121.83}, "sites": [["La", "4e", 0.1178, 0.0292, 0.2417], ["La", "4e", 0.2018, 0.6943, 0.0559], ["La", "4e", 0.3781, 0.1613, 0.0537], ["Ge", "4e", 0.3199, 0.1154, 0.749], ["C", "2a", 0, 0, 0]], "relaxed_in": "r²SCAN", "starting_structure": "a calculated one from the Alexandria database"}, "ground_state": {"method": "r²SCAN", "program": "dft", "energy_above_hull_meV_per_atom": 16}, "notes_on_the_results": {"notes": ["By their coarse meshes of k-points, the list's energies can be several meV off.", "The magnetic order is undecided, since a rougher run with opposed spins, which are slight within the atomic spheres, ended near or below parallel spins and wasn't followed up. The values are for the lowest of the other states.", "No state is clearly lower than this one, of those found from 14 collinear starts. The list's distances and energies, per La, are from rougher runs with fewer k-points, on the structure relaxed from parallel spins. With the two compared states relaxed and with the full k-points, the best other state lies 18.4 meV per La higher. Most of the moment lies outside the spheres of the atoms that count as magnetic, so these energies aren't couplings between those atoms' spins. One rougher run, whose opposed spins are slight within the atomic spheres, ended 3.0 meV per La above parallel spins, and isn't counted among the other states. So parallel spins may lead by less or not at all.", "It isn't a half-metal: the minority spin has a gap of 0.17 eV, but the Fermi level lies 0.11 eV above it."]}}